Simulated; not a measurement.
{"formula": "CsKMg2As2", "space_group": "P4mm", "property": "spin–orbit splittings at the band edges", "method": {"name": "r²SCAN with spin–orbit coupling", "program": "dft", "known_error": "In our tests on 11 semiconductors with no atom heavier than tellurium, r²SCAN's split-off energies were typically 5% under the measured ones (in Carrier and Wei, arXiv:cond-mat/0403409), while its gaps are usually too narrow, and its spin splittings have had only one test against measurement (Sakano et al., arXiv:1205.3005)."}, "notes": ["The bands, and so the gap, were made self-consistent with spin–orbit coupling, with no atom moved.", "The remaining notes are on the crystal's structure and ground state.", "The gap in r²SCAN+rVV10 is typically 20 to 30% too narrow, by our tests."], "values": {"r²SCAN_gap_without_the_coupling_eV": 1.66, "r²SCAN_gap_with_the_coupling_eV": 1.56, "valence_top_at": "Z", "conduction_bottom_at": "Γ", "valence_spin_splitting_meV": 0, "valence_spin_splitting_coefficient_α_eV_Å": "under 0.05", "conduction_spin_splitting_meV": 0, "conduction_spin_splitting_coefficient_α_eV_Å": 0.08}, "structure": {"cell": {"a": 4.569, "c": 8.274}, "sites": [["Cs", "1a", 0, 0, 0], ["K", "1b", 0.5, 0.5, 0.2941], ["Mg", "2c", 0.5, 0, 0.6277], ["As", "1a", 0, 0, 0.4487], ["As", "1b", 0.5, 0.5, 0.8019]], "relaxed_in": "r²SCAN+rVV10", "starting_structure": "a calculated one from the Open Quantum Materials Database"}, "ground_state": {"method": "r²SCAN+rVV10", "program": "dft", "energy_above_hull_meV_per_atom": 16, "magnetic_order": "none"}, "notes_on_the_results": {"notes": ["Without the coupling, neither edge is a threefold level that lies clear of the other bands, so no split-off energy is given.", "Spins at the valence edge: the band's two branches lie within 1 meV of each other. Near Z they have no splitting that is linear in k, or one with a coefficient under 0.05 eV Å.", "Spins at the conduction edge: the band's two branches lie within 1 meV of each other. Near Γ they part by 2αk, with a linear coefficient α of 0.08 eV Å across [0 0 1] and next to nothing along it. The spins circle round the point at right angles to k, in Rashba's pattern. Their component along any one axis makes up at most 50% of their squared length, with each direction of k weighted by its splitting squared. Rashba's pattern makes up 100% of the spins' squared length, with the same weights."]}, "run_times": {"this_property": ["r²SCAN single point, 2 runs (6 atoms): 10 s (75 k-points) and 19 s (216 k-points) on 4 vCPUs (Intel Xeon).", "r²SCAN single point with band energies, 2 runs (6 atoms, 75 k-points): 8 s (bands at 19 k-points) and 12 s (bands at 59 k-points) on 4 vCPUs (Intel Xeon).", "r²SCAN+SOC single point with band energies (6 atoms, 75 k-points, with a search for the band edges over many further k-points): 30 s on 16 vCPUs (Intel Xeon).", "Together these used 11 vCPU-minutes."]}}